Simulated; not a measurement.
{"formula": "Nb6VW2", "space_group": "C2/m", "property": "relaxed structure and formation energy", "method": {"name": "r²SCAN", "program": "dft", "known_error": "On alloys and other crystals with few anions or none in our tests, it missed measured formation enthalpies by 0.05 eV per atom and volumes by 1.5% on average. Its competing phases and elements may have used any of our builds. Put on one zero, their energies agreed within 0.13 meV per atom in nine of ten, but about one magnetic run in fifty ended in another state."}, "notes": ["A learned potential took the relaxation's first steps, and DFT finished it. No distortion of lower symmetry was looked for, except any that an order of spins or orbitals brings, so the crystal may be unstable against one.", "The values with spin–orbit coupling rest on a further run, with no atom moved. All the others leave it out.", "The hull is built from a list of measured and predicted phases of these elements, in the same method. Most of those were relaxed by a learned potential and then loosely by DFT, which in a few left the potential's cell as it was.", "In our tests the cohesive energies of 22 transition metals missed by 0.4 eV per atom on average, and a compound carries its elements' errors in proportion.", "The states at the Fermi level are averaged over about 0.1 eV.", "A label such as Nb1 counts that element's sites, in the structure's order.", "The formation energy is relative to bcc Nb, bcc V and bcc W.", "Our list of phases has no other structure of this formula, so none was compared."], "structure": {"cell": {"a": 10.261, "b": 3.235, "c": 9.718, "beta": 108.98}, "sites": [["Nb", "4i", 0.002, 0, 0.6734], ["Nb", "4i", 0.3278, 0, 0.1082], ["Nb", "4i", 0.3285, 0, 0.4394], ["V", "2a", 0, 0, 0], ["W", "4i", 0.3433, 0, 0.7863]], "relaxed_in": "r²SCAN", "before_relaxation": {"source": "a calculated one from the Alexandria database", "space_group": "C2/m", "cell": {"a": 10.278, "b": 3.262, "c": 9.744, "beta": 108.29}, "sites": [["Nb", "4i", 0.0013, 0, 0.6726], ["Nb", "4i", 0.3291, 0, 0.1084], ["Nb", "4i", 0.3286, 0, 0.4397], ["V", "2a", 0, 0, 0], ["W", "4i", 0.3423, 0, 0.786]]}}, "values": {"formation_energy_eV_per_atom": 0.009, "energy_above_hull_meV_per_atom": 50, "cohesive_energy_eV_per_atom": 6.57, "band_gap_eV": 0.0, "states_at_fermi_level_per_eV_per_atom": 1.1, "unenhanced_sommerfeld_coefficient_mJ_per_K2_per_mol_of_atoms": 2.58, "density_g_per_cm3": 10.63, "volume_Å3_per_atom": 16.94, "magnetic_order": "none", "formation_energy_with_spin_orbit_eV_per_atom": 0.015, "band_gap_with_spin_orbit_eV": 0.0, "states_at_fermi_level_with_spin_orbit_per_eV_per_atom": 1.09, "dimensions_of_bonding": 3, "is_polar": false, "nearest_neighbours_Å": {"V–W": 2.71, "Nb–Nb": 2.72, "Nb–W": 2.76}, "neighbours": {"Nb1": "3 W (2 at 2.76 and 1 at 3.31 Å), 10 Nb at 2.79 to 3.36 Å and 1 V at 3.18 Å", "Nb2": "7 Nb (4 at 2.72 to 2.79 and 3 at 3.22 to 3.23 Å), 4 W (2 at 2.81, 1 at 3.18 and 1 at 3.19 Å) and 3 V (2 at 2.84 and 1 at 3.18 Å)", "Nb3": "11 Nb at 2.80 to 3.33 Å and 3 W (2 at 2.83 and 1 at 3.33 Å)", "V": "4 W at 2.71 Å, 8 Nb (4 at 2.84 and 4 at 3.18 Å) and 2 V at 3.23 Å", "W": "2 V at 2.71 Å, 10 Nb (6 at 2.76 to 2.83 and 4 at 3.18 to 3.33 Å) and 2 W at 3.23 Å"}, "lowest_mixture_of_other_formulas": [{"formula": "Nb", "share_of_atoms": 0.407}, {"formula": "NbW", "space_group": "Fd-3m", "share_of_atoms": 0.37, "formation_energy_eV_per_atom": -0.058, "structure_is_from": "OQMD"}, {"formula": "Nb2V3W", "space_group": "R-3m", "share_of_atoms": 0.222, "formation_energy_eV_per_atom": -0.089, "structure_is_from": "Alexandria"}], "energy_above_that_mixture_meV_per_atom": 50}, "notes_on_the_results": {"notes": ["No lower state came from starting with parallel or opposed spins."]}, "run_times": {"relaxation_and_ground_state": ["The learned potential PET-OMat, first guess at the structure, which DFT may not use (9 atoms): 11 s on 4 vCPUs (AMD EPYC).", "r²SCAN single point, 5 runs (9 atoms): from 11 s (216 k-points, light settings) to 29 s (80 k-points, spin-polarised) on 4 vCPUs (AMD EPYC), summing to 80 s.", "r²SCAN single point, 17 runs: from 7 s (9 atoms, 225 k-points, spin-polarised, light settings) to 62 s (18 atoms, 288 k-points, spin-polarised) on 16 vCPUs (AMD EPYC), summing to 4.5 min.", "r²SCAN relaxation, 3 runs: from 15 s (9 atoms, 288 k-points, 6 steps) to 2.0 min (18 atoms, 288 k-points, spin-polarised, 5 steps) on 16 vCPUs (AMD EPYC), summing to 2.6 min.", "r²SCAN single point with band energies (9 atoms, 288 k-points, bands at 390 k-points): 11 s on 16 vCPUs (Intel Xeon).", "r²SCAN single point with density of states (9 atoms, 135 k-points, 1,080-point k-mesh for the density of states): 12 s on 16 vCPUs (AMD EPYC).", "r²SCAN+SOC single point with density of states (9 atoms, 135 k-points, 1,080-point k-mesh for the density of states): 30 s on 16 vCPUs (AMD EPYC).", "Together these used 2.2 vCPU-hours."]}}